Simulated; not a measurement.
{"formula": "AgSbP2S6", "space_group": "P-1", "property": "band gap under pressure", "method": {"name": "r²SCAN+rVV10, from cells of slightly less and more volume with the shape and atoms relaxed, at 0 K", "program": "dft", "known_error": "In our tests of r²SCAN on nine mostly stiff crystals without moments, the gap's dE/d ln V was on average 1.0 eV from the measured one and its dE/dP 7 meV per GPa, though a soft crystal's error per GPa can be many times that."}, "notes": ["The slopes leave out spin–orbit coupling, which can change them.", "The remaining notes are on the crystal's structure and ground state.", "r²SCAN+rVV10 puts Cu's and Ag's filled d levels too high, so such a compound's gap is typically 0.6 to 1.1 eV too narrow, and can close."], "values": {"gap_slope_with_pressure_meV_per_GPa": null, "gap_slope_with_log_volume_eV": null, "least_direct_gap_slope_with_log_volume_eV": null, "hydrostatic_bulk_modulus_GPa": null}, "structure": {"cell": {"a": 6.353, "b": 7.313, "c": 9.625, "alpha": 93.44, "beta": 90.62, "gamma": 95.38}, "sites": [["Ag", "2i", 0.0497, 0.4973, 0.3201], ["Sb", "2i", 0.4748, 0.1577, 0.2186], ["P", "2i", 0.0539, 0.894, 0.9242], ["P", "2i", 0.4506, 0.3808, 0.5639], ["S", "2i", 0.123, 0.0082, 0.7468], ["S", "2i", 0.1875, 0.3162, 0.0815], ["S", "2i", 0.2102, 0.2375, 0.4538], ["S", "2i", 0.3107, 0.8006, 0.019], ["S", "2i", 0.3073, 0.765, 0.403], ["S", "2i", 0.3363, 0.5091, 0.7459]], "relaxed_in": "r²SCAN+rVV10", "starting_structure": "a guess, made by putting other elements into another crystal's structure, and relaxing or resizing it with learned potentials"}, "ground_state": {"method": "r²SCAN+rVV10", "program": "dft", "energy_above_hull_meV_per_atom": 0, "band_gap_eV": 1.35, "band_gap_with_spin_orbit_eV": 1.33, "magnetic_order": "none"}, "notes_on_the_results": {"notes": ["Under pressure the structure rearranges, with atoms moving by up to 0.13 Å, so the numbers that follow may be far off, and don't count as results. With 2% less and more volume (steps of 0.02 in ln V), and the shape and atoms relaxed, the pressure changes by +0.41 and −0.33 GPa, which is a bulk modulus of 18.5 GPa. Each 1% of volume changes a by 0.16%, b by 0.50% and c by 0.39%, and the angles too. The r²SCAN+rVV10 gap changes by −44 meV when squeezed and by +52 meV when stretched. Those make no single slope. The squeezed side alone gives a dE/d ln V of 2.18 eV and the stretched side 2.60, and neither counts as a result. The least direct gap changes by −38 meV when squeezed and by +39 meV when stretched, so its dE/d ln V is 1.91 eV and its dE/dP is −102.9 meV per GPa."]}, "run_times": {"this_property": ["r²SCAN+rVV10 relaxation in a fixed cell, 11 runs (20 atoms, 90 k-points): from 15 s (1 step) to 66 s (9 steps) on 16 vCPUs (AMD EPYC), summing to 8.6 min.", "r²SCAN+rVV10 single point with band energies, 3 runs (20 atoms, 24 k-points, bands at 53 k-points): 14 to 16 s each on 16 vCPUs (AMD EPYC), summing to 45 s.", "Together these used 2.5 vCPU-hours."]}}